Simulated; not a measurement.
{"formula": "Nb3Au", "space_group": "Pm-3n", "property": "sound speeds, the Debye temperature, and rough estimates of the thermal conductivity", "method": {"name": "Christoffel's equation for sound, starting from the crystal as relaxed in r²SCAN+rVV10", "program": "dft", "run_in": "r²SCAN+rVV10", "by_quantity": ["Debye temperature, longitudinal speed of sound, transverse speed of sound: r²SCAN+rVV10, from the elastic constants"], "in_general": "The elastic constants, from strained cells in the ground state's own method, give the speeds and the Debye temperature. Cahill's model gives the conductivity of a glass, and Slack's formula a rough one for the crystal, with no scattering calculated and the anharmonicity guessed from Poisson's ratio. In our test on 51 measured crystals, with r²SCAN's elastic constants, Slack's was typically off by a factor of 2.6, either way. The ground state's own program gives the stresses. Our own scripts fit the elastic constants to them, and apply the published formulas."}, "values": {"longitudinal_sound_speed_of_a_polycrystal_in_km/s": 5.03, "shear_sound_speed_of_a_polycrystal_in_km/s": 2.49, "Debye_mean_of_the_sound_speeds_in_km/s": 2.73, "highest_sound_speed_in_any_direction_in_km/s": 5.65, "lowest_sound_speed_in_any_direction_in_km/s": 2.02, "acoustic_impedance_of_a_polycrystal_in_MRayl": 56.5, "Debye_temperature_from_the_elastic_constants_in_K": 312, "least_lattice_thermal_conductivity_at_300_K_by_Cahill's_model_in_W/(m_K)": 0.75, "lattice_thermal_conductivity_at_300_K_by_Slack's_formula_in_W/(m_K)": null}, "structure": {"cell": {"a": 5.203}, "sites": [["Nb", "6c", 0.25, 0, 0.5], ["Au", "2a", 0, 0, 0]], "relaxed_in": "r²SCAN+rVV10", "starting_structure": "a measured one from the Crystallography Open Database"}, "notes_on_the_results": {"notes": ["Sound, from the elastic constants by the DFT code's r²SCAN+rVV10: in a polycrystal 5.03 km/s lengthwise and 2.49 in shear, from a bulk modulus of 192 GPa, a shear modulus of 69.3 GPa and a density of 11.22 g/cm³. Its acoustic impedance is 56.5 MRayl.", "The three waves' speeds in km/s are 5.65, 2.02 and 2.02 along a. Over all directions they range from 2.02 to 5.65.", "Debye temperature: 312 K, from a mean speed of 2.73 km/s, which is over the single crystal's directions and weights the slowest waves most.", "Cahill's model gives 0.75 W/(m K) at 300 K for the conductivity that its lattice would have as a glass, which is roughly the least that it could have.", "In r²SCAN+rVV10 it is a metal, whose electrons carry and scatter heat, so Slack's estimate is left out."]}, "run_times": {"this_calculation": ["r²SCAN+rVV10 relaxation in a fixed cell for the elastic constants, 4 runs (8 atoms, 13×13×13 k-mesh, spin-polarised): from 16 s (1 step) to 4.1 min (5 steps) on 16 vCPUs, summing to 11 min."]}}